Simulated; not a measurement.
{"formula": "CrVO4", "space_group": "Cmcm", "property": "altermagnetism and spin splitting", "method": {"name": "r²SCAN+U (U = 1 eV on Cr and 1 eV on V)", "program": "dft", "known_error": "Its classing of a given order agreed with a second analysis for all 137 antiferromagnets in our tests, and r²SCAN overstated the largest splitting by 40% in the one metal that we set against photoemission (Yang et al., arXiv:2405.12575)."}, "notes": ["A mean splitting is over a k-mesh with points where symmetry allows no splitting, which in our tests made it typically 5% too low, and can hide most of a small one.", "The search can miss an order that alternates from cell to cell, which would be no altermagnet. In our tests on 166 altermagnets that such a search had put below all other sorts of order, a missed one cut that lead by over 25% in a quarter of them, and lay below the altermagnet in two.", "The remaining notes are on the crystal's structure and ground state.", "In our tests on oxides, the gap in r²SCAN with a U missed measured ones by 0.5 eV on average, and was about as often too wide as too narrow.", "r²SCAN+U can choose the wrong magnetic order, or give one to a crystal that really has none."], "structure": {"cell": {"a": 5.57, "b": 8.248, "c": 6.014}, "sites": [["Cr", "4a", 0, 0, 0], ["V", "4c", 0, 0.3561, 0.25], ["O", "8f", 0, 0.2362, 0.0296], ["O", "8g", 0.2349, 0.9787, 0.25]], "relaxed_in": "r²SCAN+U (U = 1 eV on Cr and 1 eV on V)", "starting_structure": "a measured one from the Crystallography Open Database"}, "values": {"is_altermagnet": true, "largest_spin_moment_within_a_sphere_μB": 2.38, "wave_type": "d", "mean_splitting_in_the_top_1_eV_of_filled_states_eV": 0.021, "mean_splitting_in_the_bottom_1_eV_of_empty_states_eV": 0.039, "largest_splitting_in_those_filled_states_eV": 0.115, "is_clearly_below_other_sorts_of_order": true, "best_other_order_less_best_altermagnet_meV_per_magnetic_atom": 2.2}, "measured": ["Measured: ordered moment 2.1 μB (powder, for Cr, 4.2 K, low-resolution neutron diffraction).", "Measured: ordered moment 2.1 μB (for Cr, 4.2 K)."], "ground_state": {"method": "r²SCAN+U", "program": "dft", "energy_above_hull_meV_per_atom": 0, "magnetic_order": "antiferromagnetic"}, "notes_on_the_results": {"notes": ["In the calculated order, spins are opposed in all of the Cr–Cr pairs at 3.01 Å. The real crystal's pattern can be another.", "It is an altermagnet, of d-wave type. No translation or inversion takes one spin's atoms to the other's, but a twofold rotation does. So the two spins' bands are split, with a sign that changes across two surfaces through Γ. Of the orders that were searched, the best that isn't an altermagnet lies 2.2 meV per Cr higher. That compares the best order of each sort on the structure and k-points of the search's rougher runs, and so leaves out what each gains by relaxing. Some planes of its magnetic atoms lie 4.6 Å apart, and with the spins reversed in every other period across those it would be no altermagnet. With no atom moved, that order lies 2.2 meV per Cr higher. The energy that is given for the best other order counts that one too.", "The splittings leave out spin–orbit coupling, and are between each band and the same band of the other spin at its k-point. The largest splitting found in the top 1 eV of the filled states is 0.11 eV, between −0.57 and −0.46 eV from the valence top, at a point near k = (0, 0.25, 0.25). Bands are paired in order of energy, which understates a splitting where they cross. Here k is in the reciprocal axes of the conventional cell."]}, "run_times": {"this_property": ["r²SCAN+U single point, 2 runs (spin-polarised): 17 s (12 atoms, 64 k-points) and 24 s (24 atoms, 32 k-points) on 4 vCPUs (AMD EPYC)."]}}